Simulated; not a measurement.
{"formula": "ScIr4Sn6", "space_group": "I-42m", "property": "orbital make-up of the electronic states", "method": {"name": "r²SCAN, with Löwdin's projections of the states", "program": "our DFT code", "known_error": "In our tests on 61 crystals, our DFT code and VASP agreed within 0.05 eV on a centre and 1 point on a share nine times in ten, but another choice of orbitals often changes a share by 10 to 60% of itself, and typically moves a centre by 0.1 eV, or by 0.3 for an early metal's d and 0.7 for a metal's p."}, "notes": ["Our DFT code projects the states on free atoms' orbitals, made orthogonal by Löwdin's method, and our own script averages over energy, so counts and shares are approximate.", "A shell's centre is the mean energy of the middle 80% of its filled states, over all its element's atoms, and its marks are the means around their 10% and 90% points. Its count includes its share of the bonds, so a formally empty shell has one too.", "Energies are from the Fermi level, and states are counted down to −12 eV, or −17 for Sc 3d, Sn 5s and Sn 5p. A shell may have gaps between its marks, so its centre is a mean and needn't be a level. Weight in a distant band can pull a mark far out, and the centre too.", "Densities of states are of both spins, and are converged to about 5%, except beside narrow peaks and in dips. Those at the Fermi level are averaged over about 0.1 eV, so beside a steep edge they take in its tail.", "The rest of the states lies in shells that aren't named, such as most elements' outer s, or in no orbital, as between the atoms. Most metals' empty p shells aren't projected on, so their neighbours' counts and shares take in part of that weight.", "The d shell of Sc is wide enough to take in part of the neighbours' states, so its weight in the filled states and at the Fermi level can be too high.", "These states are calculated without spin–orbit coupling, which would split Ir 5d and Sn 5p."], "caution": "The crystal's structure or ground state is in some doubt; see the notes after the results.", "values": {"filled_shells": {"Sc 3d": {"electrons_per_atom": 1.6, "centre_eV": -2.34, "lower_mark_eV": -6.0, "upper_mark_eV": -0.3}, "Ir 5d": {"electrons_per_atom": 8.2, "centre_eV": -3.41, "lower_mark_eV": -5.8, "upper_mark_eV": -1.8}, "Sn 5s": {"electrons_per_atom": 1.4, "centre_eV": -8.32, "lower_mark_eV": -10.7, "upper_mark_eV": -3.8}, "Sn 5p": {"electrons_per_atom": 2.6, "centre_eV": -4.06, "lower_mark_eV": -8.0, "upper_mark_eV": -1.3}}, "states_at_the_fermi_level_per_eV_per_atom": 0.29, "mean_states_per_eV_per_atom_in_ranges_from_the_fermi_level": {"−1.5 to 0 eV": 0.3, "−0.3 to 0 eV": 0.3, "0 to 0.3 eV": 0.36, "0 to 1.5 eV": 0.68}, "shares_at_the_fermi_level_percent": {"Sn 5p": 36, "Ir 5d": 31, "Sc 3d": 21, "Sn 5s": 5, "the rest": 7}, "states_at_the_fermi_level_per_eV_per_atom_of_its_element": {"Sc 3d": 0.68, "Ir 5d": 0.25, "Sn 5s": 0.025, "Sn 5p": 0.19}}, "structure": {"cell": {"a": 6.935, "c": 9.652}, "sites": [["Sc", "2a", 0, 0, 0], ["Ir", "8i", 0.1905, 0.1905, 0.426], ["Sn", "4c", 0, 0.5, 0], ["Sn", "8i", 0.1567, 0.1567, 0.7078]], "relaxed_in": "r²SCAN", "starting_structure": "a calculated one from the Alexandria database"}, "ground_state": {"method": "r²SCAN", "program": "our DFT code", "energy_above_hull_meV_per_atom": 87, "magnetic_order": "antiferromagnetic", "kind_of_order_is_decided_in_this_method": false}, "notes_on_the_results": {"notes": ["Within 1.5 eV of the Fermi level the density of states, per eV and atom and averaged over about 0.1 eV, is highest (1.23) at +1.45 eV. Within 1.5 eV of the Fermi level it is lowest (0.13) at −1.05 eV.", "The remaining notes are on the crystal's structure and ground state.", "The magnetic order is undecided, since the lowest states are too close to rank with confidence. DFT often gives a metal weak moments that the real one lacks, so this one's may not be real."]}, "run_times": {"this_property": ["Our DFT code, r²SCAN single point with density of states, 2 runs (22 atoms, 700-point k-mesh for the density of states, spin-polarised): 3.4 min (100 k-points) and 6.1 min (384 k-points) on 16 vCPUs (Intel Xeon)."]}}